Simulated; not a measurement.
{"formula": "Sr2Pt3AuAs4", "space_group": "P-4m2", "property": "pair of antisites", "of": {"defect": "two of As, Au, Pt and Sr on each other's sites", "charge": 0}, "method": {"name": "r²SCAN supercell, relaxed in a fixed cell", "program": "dft", "known_error": "It wasn't checked against measurement; in our tests larger cells changed it by up to 0.52 eV, and may change it by more where the two atoms aren't neighbours or leave their sites."}, "notes": ["An element's sites are numbered in the order in which the structure lists them.", "The values leave out spin–orbit coupling."], "values": {"energy_to_exchange_two_nearby_atoms_eV": null}, "structure": {"cell": {"a": 4.495, "c": 10.112}, "sites": [["Sr", "2g", 0, 0.5, 0.2512], ["Pt", "1a", 0, 0, 0], ["Pt", "2g", 0, 0.5, 0.6148], ["Au", "1b", 0.5, 0.5, 0], ["As", "1c", 0.5, 0.5, 0.5], ["As", "1d", 0, 0, 0.5], ["As", "2g", 0, 0.5, 0.8605]], "relaxed_in": "r²SCAN", "starting_structure": "a calculated one from the Alexandria database"}, "ground_state": {"method": "r²SCAN", "program": "dft", "energy_above_hull_meV_per_atom": 107, "magnetic_order": "none"}, "notes_on_the_results": {"notes": ["Its energy isn't settled. The crystal itself has a lower form, into which the defect lets it relax. With both atoms back on their own sites, the supercell of 50 atoms relaxes to 9 meV per atom under the crystal, or 0.44 eV in all. There Pt has moved furthest, by 0.72 Å, and to within 0.1 Å the space group is P1. In a metal, so small a gain may come from the sampling of k-points. A pair that lies 3.00 eV above the cheapest fails a check. Of the 16 atoms over 5.1 Å away, it moves 1 by more than the 0.5 Å that is allowed. The largest such move is Pt's 0.68 Å, so the supercell may be too small for it, or the crystal unstable. In a supercell of 50 atoms that repeats every 10.1 Å, the calculation gave −0.26 eV for the exchange of Au–Pt1 (3.18 Å). The swap is set against the supercell relaxed without it, which lies 0.44 eV under the undistorted crystal. A lone swap's energy in this crystal may be very different, so nothing here counts as a value. A learned potential (PET-OMat) gave DFT its first guess. Pt1–Sr (3.39 Å), Pt2–Sr (3.68 Å), Au–Sr (3.39 Å), Pt2–Sr (3.45 Å) and another Pt2–Sr (3.68 Å) don't count, since on relaxing one of the two atoms goes back to its own site."]}, "run_times": {"this_property": ["The learned potential PET-OMat, relaxations of a supercell with an antisite pair, 2 runs (50 atoms): 52 s (6 defect positions) and 76 s (18 defect positions) on 16 vCPUs (Intel Xeon).", "r²SCAN relaxation in a fixed cell, 14 runs (50 atoms, 3×3×3 k-mesh): from 2.5 min (9 steps) to 11 min (20 steps) on 16 vCPUs (Intel Xeon), summing to 81 min.", "r²SCAN single point, 29 runs (50 atoms): from 96 s (3×3×3 k-mesh, spin-polarised) to 12 min (128 k-points) on 16 vCPUs, summing to 1.8 h.", "r²SCAN single point, 2 runs (10 atoms): 18 s (135 k-points) and 51 s (640 k-points) on 4 vCPUs (Intel Xeon).", "Together these used 51 vCPU-hours.", "Its runs, timed or not, include those on the perfect crystal."]}}